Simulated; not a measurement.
{"formula": "Hf3NbS8", "space_group": "R-3m", "property": "orbital make-up of the electronic states", "method": {"name": "r²SCAN+rVV10, with Löwdin's projections of the states", "program": "our DFT code", "known_error": "In our tests on 61 crystals, our DFT code and VASP agreed within 0.05 eV on a centre and 1 point on a share nine times in ten, but another choice of orbitals often changes a share by 10 to 60% of itself, and typically moves a centre by 0.1 eV, or by 0.3 for an early metal's d and 0.7 for a metal's p."}, "notes": ["Our DFT code projects the states on free atoms' orbitals, made orthogonal by Löwdin's method, and our own script averages over energy, so counts and shares are approximate.", "A shell's centre is the mean energy of the middle 80% of its filled states, over all its element's atoms, and its marks are the means around their 10% and 90% points. Its count includes its share of the bonds, so a formally empty shell has one too.", "Energies are from the Fermi level, and states are counted down to −17 eV. A shell may have gaps between its marks, so its centre is a mean and needn't be a level. Weight in a distant band can pull a mark far out, and the centre too.", "Densities of states are of both spins, and are converged to about 5%, except beside narrow peaks and in dips. Those at the Fermi level are averaged over about 0.1 eV, so beside a steep edge they take in its tail.", "The rest of the states lies in shells that aren't named, such as most elements' outer s, or in no orbital, as between the atoms. Most metals' empty p shells aren't projected on, so their neighbours' counts and shares take in part of that weight.", "These states are calculated without spin–orbit coupling, which would split Hf 5d."], "caution": "The crystal's structure or ground state is in some doubt; see the notes after the results.", "structure": {"cell": {"a": 7.155, "c": 17.963}, "sites": [["Hf", "9d", 0.5, 0, 0.5], ["Nb", "3b", 0, 0, 0.5], ["S", "6c", 0, 0, 0.248], ["S", "18h", 0.164, 0.836, 0.5809]], "relaxed_in": "r²SCAN+rVV10", "starting_structure": "a calculated one from the Alexandria database"}, "values": {"filled_shells": {"Hf 5d": {"electrons_per_atom": 2.7, "centre_eV": null, "lower_mark_eV": null, "upper_mark_eV": -2.5}, "Nb 4d": {"electrons_per_atom": 3.8, "centre_eV": null, "lower_mark_eV": null, "upper_mark_eV": -0.6}, "S 3p": {"electrons_per_atom": 4.5, "centre_eV": -3.51, "lower_mark_eV": -5.2, "upper_mark_eV": -1.9}}, "states_at_the_fermi_level_per_eV_per_atom": 0.18, "mean_states_per_eV_per_atom_in_ranges_from_the_fermi_level": {"−1.5 to 0 eV": 0.12, "−0.3 to 0 eV": 0.24, "0 to 0.3 eV": 0.29, "0 to 1.5 eV": 0.42}, "shares_at_the_fermi_level_percent": {"Nb 4d": 51, "S 3p": 26, "Hf 5d": 17, "the rest": 6}, "states_at_the_fermi_level_per_eV_per_atom_of_its_element": {"Hf 5d": 0.12, "Nb 4d": 1.12, "S 3p": 0.072}}, "ground_state": {"method": "r²SCAN+rVV10", "program": "our DFT code", "energy_above_hull_meV_per_atom": 52, "magnetic_order": "antiferromagnetic"}, "notes_on_the_results": {"notes": ["Part of Hf 5d lies far down, among the s bands, which pull its lower mark down to −12.7 eV, and can pull its centre too, which comes out at −4.85 eV, so neither is given as a value.", "Part of Nb 4d lies far down, among the s bands, which pull its lower mark down to −9.7 eV, and can pull its centre too, which comes out at −4.03 eV, so neither is given as a value.", "Within 1.5 eV of the Fermi level the density of states, per eV and atom and averaged over about 0.1 eV, is highest (0.65) at +1.10 eV. It stays above half of that from +0.83 to +1.48 eV. Unaveraged, it is under 0.002, as in a gap or a very light band, from about −1.02 to −0.47 eV.", "The remaining notes are on the crystal's structure and ground state.", "The crystal's relaxation began in space group C2/m with 12 atoms in the primitive cell, and ended within 0.03 Å of the higher symmetry of space group R-3m.", "DFT often gives a metal weak moments that the real one lacks, so this one's may not be real.", "The ground state's Fermi level lies about 0.4 eV above a gap of about 0.6 eV, with 2 electrons between them for every 24 atoms."]}, "run_times": {"this_property": ["Our DFT code, r²SCAN+rVV10 single point with density of states (24 atoms, 6×6×6 k-mesh, 11×11×11 k-mesh for the density of states, spin-polarised): 4.5 min on 16 vCPUs (AMD EPYC)."]}}